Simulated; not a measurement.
{"formula": "Sc4CoRu2Sn", "space_group": "R-3m", "property": "relaxed structure and formation energy", "method": {"name": "r²SCAN", "program": "dft", "known_error": "On magnetic metals in our tests, it missed measured formation enthalpies by 0.08 eV per atom and volumes by 2% on average. Its competing phases and elements may have used any of our builds. Put on one zero, their energies agreed within 0.13 meV per atom in nine of ten, but about one magnetic run in fifty ended in another state."}, "notes": ["A learned potential took the relaxation's first steps, and DFT finished it. No distortion of lower symmetry was looked for, except any that an order of spins or orbitals brings, so the crystal may be unstable against one.", "The values with spin–orbit coupling rest on a further run, with no atom moved and the spins started along c. All the others leave it out.", "The hull is built from a list of measured and predicted phases of these elements, in the same method. Most of those were relaxed by a learned potential and then loosely by DFT, which in a few left the potential's cell as it was.", "In our tests the cohesive energies of 22 transition metals missed by 0.4 eV per atom on average, and a compound carries its elements' errors in proportion.", "The states at the Fermi level are averaged over about 0.1 eV.", "A label such as Sc1 counts that element's sites, in the structure's order.", "Our list of phases has no other structure of this formula, so none was compared.", "r²SCAN puts the magnetic metals Cr, Fe and Co too low in energy beside many of their compounds, so one that has been made can seem unstable, most of all where that element is among its competing phases. In our tests, the formation energies of CoSb, Co₂P, Zr₂Co, HfCo₂, FeGe, FeSi and Cr₃Si lay about 0.1 to 0.2 eV per atom above measured ones, but those of Pt's alloys with Cr or Fe (CrPt₃, FePt, FePt₃ and Fe₃Pt) lay about as far below. r²SCAN puts grey tin, the reference for Sn, about 0.1 eV per atom too far below white tin, the metal (against the real difference in Mehl et al., arXiv:2010.07168). So a metal's formation energy can be about 0.1 eV too high for each Sn atom, as our fit to measured intermetallics also finds, with a wide scatter. That changes its energy above the hull only where elemental Sn is a competing phase.", "r²SCAN can give a metal moments that are too large, or that the real one lacks, and can choose the wrong order."], "structure": {"cell": {"a": 4.623, "c": 22.799}, "sites": [["Sc", "6c", 0, 0, 0.1162], ["Sc", "6c", 0, 0, 0.3689], ["Co", "3a", 0, 0, 0], ["Ru", "6c", 0, 0, 0.249], ["Sn", "3b", 0, 0, 0.5]], "relaxed_in": "r²SCAN", "before_relaxation": {"source": "a calculated one from the Alexandria database", "space_group": "R-3m", "cell": {"a": 4.619, "c": 22.808}, "sites": [["Sc", "6c", 0, 0, 0.1154], ["Sc", "6c", 0, 0, 0.3689], ["Co", "3a", 0, 0, 0], ["Ru", "6c", 0, 0, 0.2496], ["Sn", "3b", 0, 0, 0.5]]}}, "values": {"formation_energy_eV_per_atom": -0.542, "energy_above_hull_meV_per_atom": 46, "cohesive_energy_eV_per_atom": 5.13, "band_gap_eV": 0.0, "states_at_fermi_level_per_eV_per_atom": 0.3, "unenhanced_sommerfeld_coefficient_mJ_per_K2_per_mol_of_atoms": 0.71, "density_g_per_cm3": 6.61, "volume_Å3_per_atom": 17.59, "magnetic_order": "antiferromagnetic", "kind_of_order_is_decided_in_this_method": true, "net_moment_μB_per_formula_unit": 0.0, "formation_energy_with_spin_orbit_eV_per_atom": -0.541, "band_gap_with_spin_orbit_eV": 0.0, "states_at_fermi_level_with_spin_orbit_per_eV_per_atom": 0.3, "dimensions_of_bonding": 3, "is_polar": false, "nearest_neighbours_Å": {"Sc–Co": 2.65, "Sc–Ru": 2.73, "Sc–Sn": 2.91}, "neighbours": {"Sc1": "1 Co at 2.65 Å, 4 Ru (3 at 2.77 and 1 at 3.03 Å), 3 Sn at 2.91 Å and 6 Sc (3 at 3.24 and 3 at 3.52 Å)", "Sc2": "4 Ru (1 at 2.73 and 3 at 2.89 Å), 3 Co at 2.79 Å, 1 Sn at 2.99 Å and 6 Sc (3 at 3.12 and 3 at 3.24 Å)", "Co": "8 Sc (2 at 2.65 and 6 at 2.79 Å) [cube]", "Ru": "8 Sc at 2.73 to 3.03 Å and 3 Sn at 3.26 Å", "Sn": "8 Sc (6 at 2.91 and 2 at 2.99 Å) and 6 Ru at 3.26 Å"}, "shortest_distances_of_other_pairs_Å": {"Co–Ru": 3.29}, "lowest_mixture_of_other_formulas": [{"formula": "Sc6Ru5Sn", "space_group": "Immm", "share_of_atoms": 0.553, "formation_energy_eV_per_atom": -0.632, "structure_is_from": "Alexandria"}, {"formula": "Sc5Sn3", "space_group": "P6_3/mcm", "share_of_atoms": 0.21, "formation_energy_eV_per_atom": -0.753, "structure_is_from": "the Materials Project"}, {"formula": "ScCo2", "space_group": "Fd-3m", "share_of_atoms": 0.188, "formation_energy_eV_per_atom": -0.275, "structure_is_from": "the Materials Project"}, {"formula": "Sc3Ru2", "space_group": "I4/mmm", "share_of_atoms": 0.049, "formation_energy_eV_per_atom": -0.564, "structure_is_by_analogy": true}], "energy_above_that_mixture_meV_per_atom": 46}, "notes_on_the_results": {"notes": ["The formation energy is relative to hcp Sc (ferromagnetic in r²SCAN, unlike the real metal; the moments lower that metal by about 40 meV per Sc atom), ferromagnetic fcc Co (lower in r²SCAN than its usual form), hcp Ru and grey Sn."]}, "run_times": {"relaxation_and_ground_state": ["The learned potential PET-OMat, first guess at the structure, which DFT may not use (8 atoms): 11 s on 4 vCPUs (AMD EPYC).", "r²SCAN single point, 4 runs: from 5 s (8 atoms, 256 k-points, light settings) to 28 s (16 atoms, 128 k-points, spin-polarised, light settings) on 4 vCPUs (AMD EPYC), summing to 53 s.", "r²SCAN single point, 4 runs (spin-polarised): from 11 s (16 atoms, 128 k-points, light settings) to 19 s (16 atoms, 392 k-points) on 16 vCPUs (AMD EPYC), summing to 61 s.", "r²SCAN relaxation, 2 runs (spin-polarised): 12 s (8 atoms, 256 k-points, 5 steps) and 40 s (16 atoms, 392 k-points, 4 steps) on 16 vCPUs (AMD EPYC).", "r²SCAN single point with band energies (16 atoms, 392 k-points, bands at 88 k-points, spin-polarised): 45 s on 16 vCPUs (AMD EPYC).", "r²SCAN single point with density of states (16 atoms, 100 k-points, 800-point k-mesh for the density of states, spin-polarised): 22 s on 16 vCPUs (AMD EPYC).", "r²SCAN+SOC single point with density of states (16 atoms, 100 k-points, 800-point k-mesh for the density of states): 74 s on 16 vCPUs (AMD EPYC).", "Together these used 72 vCPU-minutes."]}}